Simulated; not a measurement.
{"formula": "BaMnC", "space_group": "P4/nmm", "property": "electric field gradients and quadrupole couplings", "method": {"name": "r²SCAN+rVV10", "program": "dft", "known_error": "These runs use the DFT code's usual PAW data, as the ground state did."}, "notes": ["The gradients are for atoms at rest. Vzz is the tensor's principal value of largest size. A coupling is the size of eQVzz/h, for the isotope's tabulated quadrupole moment Q (Stone, IAEA, INDC(NDS)-0833, 2021).", "The gradients are those of the magnetic state, whose order, uneven filling of the orbitals or slight distortion can give a site a gradient or an asymmetry that the structure's symmetry forbids. Where it makes a site's atoms differ, the largest is given. An NQR line leaves out the hyperfine field of that order, which would split it.", "The remaining notes are on the crystal's structure and ground state.", "r²SCAN+rVV10 can give a metal moments that are too large, or that the real one lacks, and can choose the wrong order."], "caution": "Some of these results are doubtful; see the notes after them.", "structure": {"origin_choice": 2, "cell": {"a": 3.54, "c": 9.76}, "sites": [["Ba", "2c", 0.25, 0.25, 0.2893], ["Mn", "2a", 0.75, 0.25, 0], ["C", "2c", 0.25, 0.25, 0.9028]], "relaxed_in": "r²SCAN+rVV10", "starting_structure": "a guess, made by putting other elements into a known structure and scaling its cell"}, "values": {"sites": {"Ba": {"Vzz_1e21_V_per_m2": -19.9, "asymmetry": 0.0, "isotope": "137Ba", "quadrupole_coupling_size_MHz": 114, "highest_NQR_line_MHz": 56.8}, "Mn": {"Vzz_1e21_V_per_m2": 5.32, "asymmetry": 0.0, "Vzz_axis": "along c", "isotope": "55Mn", "quadrupole_coupling_size_MHz": 42.5, "highest_NQR_line_MHz": 12.7}, "C": {"Vzz_1e21_V_per_m2": 0.85, "asymmetry": 0.0}}}, "ground_state": {"method": "r²SCAN+rVV10", "program": "dft", "energy_above_hull_meV_per_atom": 50, "magnetic_order": "antiferromagnetic"}, "notes_on_the_results": {"notes": ["At Ba and C, a coarser mesh of k-points may change the gradient by up to a quarter, or by 0.04 × 10²¹ V/m² where it is small."]}, "run_times": {"this_property": ["r²SCAN+rVV10 single point with electric field gradients (12 atoms, 784 k-points, spin-polarised): 92 s on 4 vCPUs (Intel Xeon).", "r²SCAN+rVV10 single point with electric field gradients on a coarser k-mesh as a check (12 atoms, 392 k-points, spin-polarised): 2.0 min on 4 vCPUs (Intel Xeon).", "Together these used 14 vCPU-minutes."]}}